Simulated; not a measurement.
{"formula": "KLiTiO3", "space_group": "Cmcm", "property": "spin–orbit splittings at the band edges", "method": {"name": "r²SCAN with spin–orbit coupling", "program": "dft", "known_error": "In our tests on 11 semiconductors with no atom heavier than tellurium, r²SCAN's split-off energies were typically 5% under the measured ones (in Carrier and Wei, arXiv:cond-mat/0403409), while its gaps are usually too narrow, and its spin splittings have had only one test against measurement (Sakano et al., arXiv:1205.3005)."}, "notes": ["The bands, and so the gap, were made self-consistent with spin–orbit coupling, with no atom moved.", "The crystal has an inversion, which with time reversal keeps every level twofold, so no band's spins are split.", "Coordinates of k are in the reciprocal axes of the conventional cell.", "The remaining notes are on the crystal's structure and ground state.", "In a wide-gap oxide of Ti, V, Nb, Ta, Mo or W, the gap in r²SCAN is typically 0 to 15% below the measured edge of absorption, by our tests."], "values": {"r²SCAN_gap_without_the_coupling_eV": 3.92, "r²SCAN_gap_with_the_coupling_eV": 3.92, "valence_top_at": "near k = (0.44, 0, 0)", "conduction_bottom_at": "Γ", "valence_spin_splitting_meV": 0, "valence_spin_splitting_coefficient_α_eV_Å": 0, "conduction_spin_splitting_meV": 0, "conduction_spin_splitting_coefficient_α_eV_Å": 0}, "structure": {"cell": {"a": 5.492, "b": 10.126, "c": 5.398}, "sites": [["K", "4c", 0, 0.2296, 0.25], ["Li", "4c", 0, 0.9298, 0.25], ["Ti", "4c", 0, 0.5576, 0.25], ["O", "4c", 0, 0.7308, 0.25], ["O", "8e", 0.2675, 0, 0]], "relaxed_in": "r²SCAN", "starting_structure": "a calculated one, made by putting other elements into a structure from the Materials Project or the Crystallography Open Database and relaxing it with the learned potential PET-OMat"}, "ground_state": {"method": "r²SCAN", "program": "dft", "energy_above_hull_meV_per_atom": 2, "magnetic_order": "none"}, "notes_on_the_results": {"notes": ["Without the coupling, neither edge is a threefold level that lies clear of the other bands, so no split-off energy is given."]}, "run_times": {"this_property": ["r²SCAN+SOC single point with band energies (12 atoms, 72 k-points, with a search for the band edges over many further k-points): 7 s on 16 vCPUs (AMD EPYC)."]}}